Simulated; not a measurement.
{"formula": "Sc3Co2Ru", "space_group": "P4/mmm", "property": "relaxed structure and formation energy", "method": {"name": "r²SCAN", "program": "dft", "known_error": "On magnetic metals in our tests, it missed measured formation enthalpies by 0.08 eV per atom and volumes by 2% on average. Its competing phases and elements may have used any of our builds. Put on one zero, their energies agreed within 0.13 meV per atom in nine of ten, but about one magnetic run in fifty ended in another state."}, "notes": ["A learned potential took the relaxation's first steps, and DFT finished it. No distortion of lower symmetry was looked for, except any that an order of spins or orbitals brings, so the crystal may be unstable against one.", "The hull is built from a list of measured and predicted phases of these elements, in the same method. Most of those were relaxed by a learned potential and then loosely by DFT, which in a few left the potential's cell as it was.", "In our tests the cohesive energies of 22 transition metals missed by 0.4 eV per atom on average, and a compound carries its elements' errors in proportion.", "The states at the Fermi level are averaged over about 0.1 eV.", "A label such as Sc1 counts that element's sites, in the structure's order.", "The formation energy is relative to hcp Sc (ferromagnetic in r²SCAN, unlike the real metal; the moments lower that metal by about 40 meV per Sc atom), ferromagnetic fcc Co (lower in r²SCAN than its usual form) and hcp Ru.", "Our list of phases has no other structure of this formula, so none was compared.", "r²SCAN puts the magnetic metals Cr, Fe and Co too low in energy beside many of their compounds, so one that has been made can seem unstable, most of all where that element is among its competing phases. In our tests, the formation energies of CoSb, Co₂P, Zr₂Co, HfCo₂, FeGe, FeSi and Cr₃Si lay about 0.1 to 0.2 eV per atom above measured ones, but those of Pt's alloys with Cr or Fe (CrPt₃, FePt, FePt₃ and Fe₃Pt) lay about as far below.", "r²SCAN can give a metal moments that are too large, or that the real one lacks, and can choose the wrong order."], "structure": {"cell": {"a": 3.182, "c": 9.357}, "sites": [["Sc", "1a", 0, 0, 0], ["Sc", "2g", 0, 0, 0.3315], ["Co", "2h", 0.5, 0.5, 0.1625], ["Ru", "1d", 0.5, 0.5, 0.5]], "relaxed_in": "r²SCAN", "before_relaxation": {"source": "a calculated one from the Alexandria database", "space_group": "P4/mmm", "cell": {"a": 3.158, "c": 9.425}, "sites": [["Sc", "1a", 0, 0, 0], ["Sc", "2g", 0, 0, 0.3318], ["Co", "2h", 0.5, 0.5, 0.1619], ["Ru", "1d", 0.5, 0.5, 0.5]]}}, "values": {"formation_energy_eV_per_atom": -0.394, "energy_above_hull_meV_per_atom": 9, "cohesive_energy_eV_per_atom": 5.03, "band_gap_eV": 0.0, "states_at_fermi_level_per_eV_per_atom": 0.42, "unenhanced_sommerfeld_coefficient_mJ_per_K2_per_mol_of_atoms": 0.99, "density_g_per_cm3": 6.2, "volume_Å3_per_atom": 15.79, "magnetic_order": "antiferromagnetic", "kind_of_order_is_decided_in_this_method": true, "net_moment_μB_per_formula_unit": 0.0, "dimensions_of_bonding": 3, "is_polar": false, "nearest_neighbours_Å": {"Sc–Co": 2.72, "Sc–Ru": 2.75}, "neighbours": {"Sc1": "8 Co at 2.72 Å and 6 Sc (2 at 3.10 and 4 at 3.18 Å)", "Sc2": "4 Ru at 2.75 Å, 4 Co at 2.75 Å and 6 Sc (1 at 3.10, 1 at 3.15 and 4 at 3.18 Å)", "Co": "8 Sc (4 at 2.72 and 4 at 2.75 Å), 5 Co (1 at 3.04 and 4 at 3.18 Å) and 1 Ru at 3.16 Å", "Ru": "8 Sc at 2.75 Å, 2 Co at 3.16 Å and 4 Ru at 3.18 Å"}, "lowest_mixture_of_other_formulas": [{"formula": "Sc3Ru2", "space_group": "I4/mmm", "share_of_atoms": 0.417, "formation_energy_eV_per_atom": -0.564, "structure_is_by_analogy": true}, {"formula": "ScCo", "space_group": "Pm-3m", "share_of_atoms": 0.333, "formation_energy_eV_per_atom": -0.295, "structure_is_from": "the Materials Project"}, {"formula": "ScCo2", "space_group": "Fd-3m", "share_of_atoms": 0.25, "formation_energy_eV_per_atom": -0.275, "structure_is_from": "the Materials Project"}], "energy_above_that_mixture_meV_per_atom": 9}, "notes_on_the_results": {"notes": ["The relaxed crystal is itself among the listed phases, one from Alexandria."]}, "run_times": {"relaxation_and_ground_state": ["The learned potential PET-OMat, first guess at the structure, which DFT may not use (6 atoms): 13 s on 4 vCPUs (AMD EPYC).", "r²SCAN single point, 2 runs (6 atoms, spin-polarised): 12 s (100 k-points) and 23 s (432 k-points, light settings) on 4 vCPUs (AMD EPYC).", "r²SCAN relaxation, 3 runs (spin-polarised): from 11 s (6 atoms, 392 k-points, 5 steps) to 32 s (12 atoms, 216 k-points, 6 steps) on 16 vCPUs (AMD EPYC), summing to 63 s.", "r²SCAN single point, 14 runs: from 9 s (6 atoms, 432 k-points, light settings) to 32 s (12 atoms, 216 k-points, spin-polarised, light settings) on 4 vCPUs (AMD EPYC), summing to 5.0 min.", "r²SCAN single point, 3 runs (12 atoms, spin-polarised): from 13 s (288 k-points, light settings) to 25 s (484 k-points) on 16 vCPUs (AMD EPYC), summing to 52 s.", "r²SCAN single point with band energies (12 atoms, 484 k-points, bands at 151 k-points, spin-polarised): 30 s on 16 vCPUs (AMD EPYC).", "Together these used 62 vCPU-minutes."]}}